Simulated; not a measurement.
{"formula": "Co2NiAl4", "space_group": "R-3m", "property": "magnetic ground state among collinear orders", "method": {"name": "r²SCAN", "program": "dft", "known_error": "On metals of V to Ni other than oxides and halides in our tests, it told rightly whether a magnet has a net moment or is an antiferromagnet in 82 of 96, made strong magnets' net moments 14% too large on average, and gave moments to 13 of 22 that have no magnetic order. Its competing phases and elements may have used any of our builds. Put on one zero, their energies agreed within 0.13 meV per atom in nine of ten, but about one magnetic run in fifty ended in another state."}, "notes": ["r²SCAN puts the magnetic metals Cr, Fe and Co too low in energy beside many of their compounds, so one that has been made can seem unstable, most of all where that element is among its competing phases."], "values": {"magnetic_order": "none", "kind_of_order_is_decided_in_this_method": true, "net_moment_μB_per_formula_unit": 0.0}, "structure": {"cell": {"a": 4.004, "c": 19.221}, "sites": [["Co", "6c", 0, 0, 0.2567], ["Ni", "3a", 0, 0, 0], ["Al", "6c", 0, 0, 0.1302], ["Al", "6c", 0, 0, 0.3837]], "relaxed_in": "r²SCAN", "starting_structure": "a calculated one from the Alexandria database"}, "ground_state": {"method": "r²SCAN", "program": "dft", "energy_above_hull_meV_per_atom": 78}, "notes_on_the_results": {"notes": ["No lower state came from starting with parallel or opposed spins. The first, coarse run had moments, which died in the relaxation."]}}